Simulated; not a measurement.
{"formula": "C13H13O5PW", "space_group": "P-1", "property": "spin–orbit splittings at the band edges", "method": {"name": "r²SCAN with spin–orbit coupling", "program": "dft", "known_error": "In our tests on 11 semiconductors with no atom heavier than tellurium, r²SCAN's split-off energies were typically 5% under the measured ones (in Carrier and Wei, arXiv:cond-mat/0403409), while its gaps are usually too narrow, and its spin splittings have had only one test against measurement (Sakano et al., arXiv:1205.3005)."}, "notes": ["The bands, and so the gap, were made self-consistent with spin–orbit coupling, with no atom moved.", "The crystal has an inversion, which with time reversal keeps every level twofold, so no band's spins are split.", "Coordinates of k are in the reciprocal axes of the conventional cell.", "The remaining notes are on the crystal's structure and ground state.", "In a crystal of molecules, the gap in r²SCAN+rVV10 was typically 35 to 45% narrower than by G₀W₀ in our tests."], "values": {"r²SCAN_gap_without_the_coupling_eV": 3.07, "r²SCAN_gap_with_the_coupling_eV": 3.04, "valence_top_at": "Γ", "conduction_bottom_at": "near k = (−0.01, 0.27, 0.09)", "valence_spin_splitting_meV": 0, "valence_spin_splitting_coefficient_α_eV_Å": 0, "conduction_spin_splitting_meV": 0, "conduction_spin_splitting_coefficient_α_eV_Å": 0}, "structure": {"cell": {"a": 6.489, "b": 8.662, "c": 13.147, "alpha": 71.82, "beta": 85.48, "gamma": 79.98}, "sites": [["W", "2i", 0.1973, 0.4833, 0.3149], ["H", "2i", 0.0039, 0.8583, 0.9349], ["H", "2i", 0.0757, 0.0324, 0.8355], ["H", "2i", 0.1031, 0.0435, 0.4023], ["H", "2i", 0.123, 0.7487, 0.7833], ["H", "2i", 0.2796, 0.8556, 0.042], ["H", "2i", 0.3072, 0.0487, 0.482], ["H", "2i", 0.2975, 0.6012, 0.9718], ["H", "2i", 0.32, 1.0068, 0.6827], ["H", "2i", 0.3553, 0.0291, 0.9438], ["H", "2i", 0.348, 0.9169, 0.3997], ["H", "2i", 0.3725, 0.259, 0.0209], ["H", "2i", 0.3722, -0.0023, 0.1986], ["H", "2i", 0.4816, 0.5763, 0.8692], ["C", "2i", 0.06, 0.6217, 0.6233], ["C", "2i", 0.0617, 0.6865, 0.3475], ["C", "2i", 0.0614, 0.5542, 0.1692], ["C", "2i", 0.1348, 0.9086, 0.8861], ["C", "2i", 0.2355, 0.7951, 0.8191], ["C", "2i", 0.272, 0.0365, 0.4052], ["C", "2i", 0.3176, 0.9064, 0.9567], ["C", "2i", 0.3276, 0.395, 0.4618], ["C", "2i", 0.3857, 0.8919, 0.7399], ["C", "2i", 0.3823, 0.6663, 0.9011], ["C", "2i", 0.4326, 0.1107, 0.1899], ["C", "2i", 0.449, 0.5985, 0.2527], ["C", "2i", 0.4987, 0.2088, 0.0777], ["P", "2i", 0.3587, 0.2045, 0.2972], ["O", "2i", 0.0161, 0.197, 0.6305], ["O", "2i", 0.0222, 0.4097, 0.9106], ["O", "2i", 0.2073, 0.6792, 0.5894], ["O", "2i", 0.3983, 0.3417, 0.5453], ["O", "2i", 0.4152, 0.3297, 0.7815]], "relaxed_in": "r²SCAN+rVV10", "starting_structure": "a measured one from the Crystallography Open Database"}, "ground_state": {"method": "r²SCAN+rVV10", "program": "dft", "energy_above_hull_meV_per_atom": 324, "magnetic_order": "none"}, "notes_on_the_results": {"notes": ["Without the coupling, neither edge is a threefold level that lies clear of the other bands, so no split-off energy is given."]}, "run_times": {"this_property": ["r²SCAN single point, 2 runs (66 atoms): 10 s (18 k-points) and 24 s (72 k-points) on 16 vCPUs (AMD EPYC).", "r²SCAN single point with band energies, 2 runs (66 atoms, 18 k-points): 16 s (bands at 59 k-points) and 27 s (bands at 94 k-points) on 16 vCPUs (AMD EPYC).", "r²SCAN+SOC single point with band energies (66 atoms, 18 k-points, with a search for the band edges over many further k-points): 28 s on 16 vCPUs (AMD EPYC).", "Together these used 28 vCPU-minutes."]}}